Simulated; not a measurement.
{"formula": "Cu3NbTe2S2", "space_group": "Cmm2", "property": "elastic stiffness", "method": {"name": "r²SCAN, from the stresses under strains of about 1% with the atoms relaxed, at 0 K", "program": "dft", "known_error": "In our tests of r²SCAN on semiconductors and insulators without moments, the bulk modulus was typically 6% from the measured one (167 crystals), and the shear modulus 4%, mostly too high (57)."}, "notes": ["The constants are the independent ones, in Voigt's notation, with x along a and y in the plane of a and b.", "The first three moduli are a polycrystal's, as Hill's means of Reuss's and Voigt's bounds, and they give the sound speeds and the Debye temperature. The hydrostatic bulk modulus is a single crystal's, in the limit of zero pressure. The minimum conductivity is Cahill's estimate of what vibrations alone would carry in the same solid fully disordered, at high temperature, and isn't the crystal's.", "An elastically stable crystal can still have unstable vibrations.", "The values leave out spin–orbit coupling.", "The remaining notes are on the crystal's structure and ground state.", "r²SCAN puts Cu's and Ag's filled d levels too high, so such a compound's gap is typically 0.6 to 1.1 eV too narrow, and can close."], "structure": {"cell": {"a": 7.96, "b": 8.292, "c": 5.693}, "sites": [["Cu", "2a", 0, 0, 0], ["Cu", "4c", 0.25, 0.25, 0.467], ["Nb", "2a", 0, 0, 0.4872], ["Te", "4d", 0.2726, 0, 0.7507], ["S", "4e", 0, 0.2266, 0.2506]], "relaxed_in": "r²SCAN", "starting_structure": "a calculated one, made by putting other elements into a structure from the Materials Project or the Crystallography Open Database and relaxing it with the learned potential PET-OMat"}, "values": {"bulk_modulus_GPa": 39.8, "shear_modulus_GPa": 25.9, "young_modulus_GPa": 63.9, "poisson_ratio": 0.23, "elastically_stable": true, "elastic_constants_GPa": {"C11": 98.0, "C12": 23.1, "C13": 19.7, "C22": 69.1, "C23": 15.9, "C33": 77.9, "C44": 20.9, "C55": 19.4, "C66": 30.6}, "density_g_per_cm3": 5.33, "hydrostatic_bulk_modulus_GPa": 39.2, "bulk_modulus_bounds_GPa": [39.2, 40.3], "shear_modulus_bounds_GPa": [25.3, 26.6], "universal_anisotropy_index": 0.29, "bulk_over_shear_modulus": 1.53, "young_moduli_along_x_y_z_GPa": [87.5, 61.9, 71.9], "linear_compressibilities_along_x_y_z_per_TPa": [5.9, 10.4, 9.23], "longitudinal_sound_speed_km_per_s": 3.74, "transverse_sound_speed_km_per_s": 2.21, "mean_sound_speed_km_per_s": 2.44, "debye_temperature_K": 254, "minimum_lattice_thermal_conductivity_W_per_m_K": 0.55}, "ground_state": {"method": "r²SCAN", "program": "dft", "energy_above_hull_meV_per_atom": 15, "magnetic_order": "none"}, "run_times": {"this_property": ["r²SCAN relaxation in a fixed cell for the elastic constants, 6 runs (8 atoms, 96 k-points): from 15 s to 21 s (both of those: 5 steps) on 16 vCPUs (AMD EPYC), summing to 1.8 min.", "r²SCAN relaxation in a fixed cell for the elastic constants (8 atoms, 96 k-points, 1 step): 15 s on 4 vCPUs (AMD EPYC).", "Together these used 30 vCPU-minutes."]}}